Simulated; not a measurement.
{"formula": "NbO2", "space_group": "P-1", "property": "phonon spectrum", "method": {"name": "harmonic phonons by finite displacements in r²SCAN", "program": "The DFT code for the forces and phonopy 4.13 for the interpolation, with our own scripts for the force constants and sums", "known_error": "In our tests on crystals that r²SCAN makes metals without moments, the entropy at 298 K was typically 2% from the measured one and at worst 13% too low (13 crystals), the highest optical frequency at Γ, without any longitudinal shift, typically 4% and at worst 14% (14), and the zone's boundary wasn't tested."}, "notes": ["The force constants are from frozen waves at 8 distinct wavevectors, on a superlattice that is at least 10 Å across.", "The electrons are smeared by 0.15 eV, which weakens any anomaly that comes from the Fermi surface.", "The sums over the modes are given whether or not the crystal survives to each temperature, and leave out anharmonicity, thermal expansion and the electrons' part.", "The k-points can move a metal's low modes far: in our tests a denser mesh raised one by half in one metal, and made a large imaginary one real in another.", "An instability that the Fermi surface causes between the calculated wavevectors could be missed, as could a weak one to a uniform strain.", "The Debye temperature is that of a Debye spectrum with the same mean frequency, and can lie far from the usual one, which rests on the sound waves.", "The dispersion's lines are in the reciprocal axes of the conventional cell, and run from Γ up to the wave that doubles the primitive cell. A point with * is interpolated, which is least sure for the lowest branches, and can make a real mode imaginary.", "Wavevectors q are in the reciprocal axes of the conventional cell."], "caution": "Some of these results are doubtful; see the notes after them.", "values": {"has_imaginary_modes": false, "highest_frequency_cm-1": 720, "optical_frequencies_at_gamma_cm-1": [124, 165, 186, 209, 249, 267, 276, 304, 314, 320, 354, 373, 378, 427, 430, 493, 504, 516, 531, 553, 596, 638, 661, 709], "frequencies_at_zone_boundary_cm-1": {"q = (1/2, 0, 0)": [47, 72, 111, 119, 203, 204, 213, 239, 240, 279, 296, 296, 323, 339, 362, 395, 419, 450, 498, 514, 528, 543, 554, 593, 619, 624, 666], "q = (0, 1/2, 1/2)": [65, 105, 138, 160, 178, 179, 206, 224, 268, 270, 283, 291, 320, 348, 364, 388, 413, 456, 490, 516, 531, 540, 555, 605, 637, 656, 701], "q = (1/2, 1/2, 1/2)": [66, 86, 120, 148, 163, 203, 214, 229, 264, 266, 299, 314, 317, 356, 382, 401, 402, 428, 497, 509, 531, 536, 539, 578, 618, 638, 676], "q = (0, 1/2, 0)": [75, 92, 164, 166, 185, 197, 231, 235, 253, 258, 266, 308, 311, 358, 360, 383, 428, 453, 489, 500, 516, 536, 540, 600, 611, 617, 694], "q = (1/2, 1/2, 0)": [85, 109, 152, 154, 162, 211, 214, 238, 264, 274, 278, 291, 331, 353, 362, 407, 423, 480, 496, 512, 516, 542, 558, 594, 625, 644, 699], "q = (1/2, 0, 1/2)": [91, 132, 134, 147, 165, 197, 208, 235, 238, 265, 296, 312, 343, 348, 360, 391, 424, 440, 477, 507, 521, 543, 558, 606, 619, 642, 720], "q = (0, 0, 1/2)": [96, 110, 136, 146, 182, 187, 206, 261, 265, 271, 284, 311, 324, 328, 387, 390, 430, 466, 484, 488, 539, 544, 544, 577, 624, 625, 683]}, "dispersion_cm-1": {"(ζ, 0, 0)": {"ζ = 0": [0, 0, 0, 124, 165, 186, 209, 249, 267, 276, 304, 314, 320, 354, 373, 378, 427, 430, 493, 504, 516, 531, 553, 596, 638, 661, 709], "ζ = 1/4*": [42, 52, 105, 126, 161, 193, 216, 224, 260, 269, 292, 327, 334, 341, 365, 391, 423, 442, 496, 511, 523, 535, 547, 593, 605, 654, 699], "ζ = 1/2": [47, 72, 111, 119, 203, 204, 213, 239, 240, 279, 296, 296, 323, 339, 362, 395, 419, 450, 498, 514, 528, 543, 554, 593, 619, 624, 666]}, "(0, ζ, 0)": {"ζ = 0": [0, 0, 0, 124, 165, 186, 209, 249, 267, 276, 304, 314, 320, 354, 373, 378, 427, 430, 493, 504, 516, 531, 553, 596, 638, 661, 709], "ζ = 1/4*": [54, 70, 118, 150, 164, 201, 210, 248, 250, 270, 277, 314, 328, 353, 367, 379, 431, 440, 490, 504, 512, 534, 547, 594, 623, 646, 702], "ζ = 1/2": [75, 92, 164, 166, 185, 197, 231, 235, 253, 258, 266, 308, 311, 358, 360, 383, 428, 453, 489, 500, 516, 536, 540, 600, 611, 617, 694]}, "(0, 0, ζ)": {"ζ = 0": [0, 0, 0, 124, 165, 186, 209, 249, 267, 276, 304, 314, 320, 354, 373, 378, 427, 430, 493, 504, 516, 531, 553, 596, 638, 661, 709], "ζ = 1/4*": [56, 86, 114, 141, 151, 205, 208, 230, 264, 285, 300, 309, 319, 344, 381, 391, 427, 440, 486, 503, 524, 536, 552, 591, 623, 650, 697], "ζ = 1/2": [96, 110, 136, 146, 182, 187, 206, 261, 265, 271, 284, 311, 324, 328, 387, 390, 430, 466, 484, 488, 539, 544, 544, 577, 624, 625, 683]}}, "density_of_states": {"bin_width_cm-1": 40, "percent_of_modes": [0, 2, 5, 7, 6, 7, 8, 8, 7, 7, 5, 3, 8, 10, 3, 6, 3, 3]}, "mean_frequency_cm-1": 365, "mean_frequency_by_element_cm-1": {"Nb": 228, "O": 433}, "debye_temperature_of_the_mean_frequency_K": 700, "widest_gap_cm-1": 16, "branch_groups": [{"branches": 23, "range_cm-1": [0, 561], "kinetic_energy_percent": {"O": 62, "Nb": 38}}, {"branches": 4, "range_cm-1": [577, 720], "kinetic_energy_percent": {"O": 96}}], "zero_point_energy_meV_per_atom": 67.9, "vibrational_free_energy_meV_per_atom": {"50 K": 68, "100 K": 67, "200 K": 59, "298 K": 44, "600 K": -38, "1000 K": -202}, "vibrational_entropy_J_per_K_mol_atoms": {"50 K": 0.9, "100 K": 3.9, "200 K": 11.3, "298 K": 18.0, "600 K": 33.0, "1000 K": 45.1}, "isochoric_heat_capacity_J_per_K_mol_atoms": {"50 K": 2.2, "100 K": 6.9, "200 K": 14.7, "298 K": 18.9, "600 K": 23.1, "1000 K": 24.3}, "isochoric_specific_heat_at_298_K_J_per_g_K": 0.455, "mean_on_site_force_constant_N_per_m": {"Nb": 376, "O": 200}, "rms_displacement_along_one_axis_at_298_K_Å": {"Nb": 0.065, "O": 0.079}, "rms_displacement_along_one_axis_at_0_K_Å": {"Nb": 0.033, "O": 0.055}, "rms_displacement_by_axis_at_298_K_Å": {"Nb": {"a": 0.068, "b": 0.06, "c": 0.063}, "O": {"a": 0.078, "b": 0.079, "c": 0.077}}}, "measured": ["Measured on NbO2 (I41/a): Debye temperature 591 K (single crystal, 295 K, from elastic constants, ultrasonic pulse transit times).", "Measured on NbO2 (I41/a): Debye temperature 597 K (from elastic constants, from low-temperature ultrasonic elastic constants).", "Measured on NbO2 (tetragonal, I41/a): Debye temperature 597.1 K (298 K, from elastic constants, Hill average from single-crystal constants, ultrasonic pulse).", "Measured on NbO2 (I41/a): heat capacity 57.5 J/(mol K) (298 K).", "Measured on NbO2 (I41/a): heat capacity 57.45 J/(mol K) (single crystal, 298 K).", "Measured on NbO2 (α, I41/a): heat capacity 57.48 J/(mol K) (298.15 K).", "Measured on NbO2 (I41/a): standard entropy 54.5 J/(mol K) (298 K).", "Measured on NbO2 (I41/a): standard entropy 54.55 J/(mol K) (298 K).", "Measured on NbO2 (I41/a): standard entropy 54.52 J/(mol K) (298 K)."], "structure": {"cell": {"a": 5.118, "b": 5.162, "c": 5.438, "alpha": 101.13, "beta": 105.8, "gamma": 116.79}, "sites": [["Nb", "1a", 0, 0, 0], ["Nb", "2i", 0.1539, 0.7878, 0.5154], ["O", "2i", 0.0662, 0.3911, 0.2447], ["O", "2i", 0.1941, 0.2002, 0.7603], ["O", "2i", 0.3979, 0.0674, 0.2808]], "relaxed_in": "r²SCAN", "starting_structure": "a calculated one from the Alexandria database"}, "ground_state": {"method": "r²SCAN", "program": "dft", "energy_above_hull_meV_per_atom": 89, "magnetic_order": "none"}, "notes_on_the_results": {"notes": ["The zone's boundary is listed only where a wave doubles the cell. The softest mode there has 88% of its kinetic energy on Nb and 12% on O. Nb moves furthest.", "It's calculated as a metal, without LO–TO splitting, so if the real crystal has a gap, the top of each band of modes may be too low.", "The remaining notes are on the crystal's structure and ground state.", "The crystal lies 89 meV per atom above another structure of this formula, one from the Materials Project in space group I4_1/a."]}, "run_times": {"this_property": ["r²SCAN single point, 136 runs: from 12 s (9 atoms, 576 k-points) to 39 s (18 atoms, 288 k-points) on 16 vCPUs, summing to 59 min.", "phonopy, phonon spectrum and thermal properties from given force constants (9 atoms): 2 s on 4 vCPUs (Intel Xeon).", "phonopy, phonon density of states from given force constants (9 atoms): 3 s on 4 vCPUs (Intel Xeon).", "phonopy, phonon dispersion from given force constants (9 atoms): 2 s on 4 vCPUs (Intel Xeon).", "Together these used 16 vCPU-hours."]}}